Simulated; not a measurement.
{"material": "amorphous Ge₅₀Sb₁₉S₃₁", "family": "selector and phase-change alloys", "design": {"base": "Ge", "second": "Sb", "second_percent": 19, "third": "S", "third_percent": 31, "fourth": null, "fourth_percent": 0}, "nominal_atomic_percent": {"Ge": 50.0, "S": 31.0, "Sb": 19.0}, "method": "One cell of this glass, which learned potentials quenched from the melt and DFT then relaxed. One cell's values scatter about the glass's. The melts were cooled under a load, which was chosen to bring six trial glasses near their measured densities. So fast a quench leaves more disorder than a real glass has, and the composition may really crystallise or unmix. VASP then calculated the cells in r²SCAN+rVV10 at one k-point, without spin. A cell counts as relaxed if no force is over 0.15 eV/Å. A learned potential proposes how the ions follow a strain or a field, and directions in which it slides are pinned. That can leave one cell's modulus a fifth too high. The moduli are Voigt's averages, an upper bound. Neighbours are counted within 0.4 Å of the sum of their covalent radii but not across four-membered rings, and their means are over the atoms. The mean bond length averages each kind of bond's median. The formation energy is from the elements' crystals and molecules, whose runs had their own cutoff and k-meshes, with no correction. The electrons' responses are plain r²SCAN's. The spectrum is of independent electrons on a finer mesh, with the empty bands raised by HSE06's shift. Tauc's line is fitted where α is 100,000 to 400,000 per cm. The index is at 1550 nm, from that spectrum alone. The index leaves out the defects' absorption, below the Tauc gap or under 0.25 eV in r²SCAN. A nearly gapless cell's index can be a fifth from the others'.", "check_against_measurements": {"summary": "Against measurements on chalcogenide films and glasses, this method's mean error, and its root-mean-square error in a change, were: density 3% low and 4% (32 cases, and 1 with no value); Young's modulus 14% low and 20% (32 cases); index 7% high and 11% (18 cases); dielectric constant κ 4% high and 24% (8 cases, and 2 with no value); Tauc gap 22% low and 29% (27 cases). Over amorphous materials of all sorts, they were 1% high and 2% for 50 bond lengths, and 1% high and 13% for 53 coordination numbers. Between like materials the Tauc gap did no better than predicting no change. There were too few cases to judge dielectric constant κ. No formation energy or thermal conductivity was compared.", "properties": {"density": {"bar": "met", "least_change_taken_as_resolved": "10%"}, "Young's modulus": {"bar": "missed, with an error in a change of 20%, against a bar of 13% and 44% for predicting no change", "least_change_taken_as_resolved": "22%"}, "refractive index": {"bar": "missed, with an error in a change of 11%, against a bar of 3.5% and 22% for predicting no change", "least_change_taken_as_resolved": "13%"}, "mean bond length": {"bar": "missed, with an error in a change of 2.7% among films, against a bar of 2% and 22% for predicting no change", "least_change_taken_as_resolved": "4%"}, "mean coordination number": {"bar": "missed, with an error in a change of 13% (15% among films), against a bar of 10% and 69% for predicting no change", "least_change_taken_as_resolved": "17%"}}, "failed": {"Tauc gap, between like materials": "an error in a change of 29%, against a bar of 9% and 24% for predicting no change"}}, "atoms_in_the_cell": {"Ge": 48, "S": 30, "Sb": 18}, "density_g_per_cm3": 4.599, "youngs_modulus_gpa": 46.704, "mean_coordination": 3.167, "mean_bond_length_angstrom": 2.485, "formation_energy_ev_per_atom": -0.034, "bulk_modulus_gpa": 30.408, "shear_modulus_gpa": 18.771, "failures": [], "structure_from_the_learned_potential": {"cubic_cell_side_angstrom": 13.384, "positions_angstrom": {"Ge": [[5.013, 11.731, 9.594], [5.95, 13.264, 7.898], [12.526, 11.322, 11.166], [1.168, 5.237, 10.084], [12.136, 6.946, 6.875], [8.734, 9.119, 2.171], [5.139, 2.211, 7.568], [11.056, 4.893, 3.778], [12.169, 10.941, 3.219], [5.259, 8.609, 9.119], [2.774, 11.513, 12.402], [12.031, 9.04, 0.129], [13.214, 5.625, 4.932], [8.012, 10.777, 3.801], [9.543, 1.004, 6.464], [5.594, 10.75, 3.209], [2.906, 2.662, 1.259], [9.399, 4.107, 11.27], [4.876, 8.712, 4.33], [6.701, 5.23, 8.472], [10.093, 12.114, 13.236], [5.815, 6.169, 6.412], [1.704, 4.08, 12.336], [4.766, 12.943, 2.442], [2.565, 12.462, 1.354], [6.926, 5.107, 4.522], [1.314, 10.882, 2.937], [11.315, 7.442, 10.506], [6.292, 6.098, 0.685], [10.112, 3.316, 6.925], [3.429, 12.574, 5.71], [12.286, 5.712, 9.06], [7.358, 9.858, 0.187], [6.969, 0.432, 1.495], [5.763, 8.589, 6.617], [0.013, 9.137, 7.391], [9.183, 4.9, 5.318], [9.75, 3.617, 1.259], [10.818, 3.71, 9.251], [3.592, 5.447, 2.732], [11.794, 9.61, 9.328], [9.628, 6.848, 6.688], [3.872, 3.139, 9.527], [1.14, 11.908, 8.204], [8.671, 13.071, 3.181], [12.889, 2.276, 9.035], [11.798, 0.013, 6.209], [5.233, 3.667, 3.424]], "S": [[13.004, 7.523, 12.123], [3.15, 9.322, 12.256], [8.133, 1.204, 4.743], [11.005, 2.774, 2.911], [7.232, 3.052, 7.986], [2.18, 10.828, 5.113], [11.185, 13.08, 11.497], [5.302, 9.848, 1.141], [2.621, 6.938, 9.603], [3.641, 5.68, 6.339], [3.654, 0.704, 4.099], [3.438, 10.266, 8.765], [10.215, 9.911, 12.468], [10.749, 2.988, 12.736], [1.635, 8.798, 2.191], [2.568, 0.24, 7.486], [1.242, 12.267, 10.676], [5.524, 11.893, 6.156], [1.8, 4.041, 2.697], [8.578, 6.535, 8.719], [4.028, 6.038, 0.583], [4.54, 12.642, 11.574], [2.039, 3.865, 8.503], [13.315, 10.86, 13.296], [2.857, 2.189, 11.389], [12.383, 0.047, 8.428], [1.298, 0.912, 1.275], [13.22, 1.28, 5.067], [10.267, 5.76, 1.811], [6.747, 10.319, 9.757]], "Sb": [[6.876, 7.308, 3.019], [2.499, 7.451, 4.167], [7.124, 2.714, 11.465], [7.039, 3.239, 0.964], [12.778, 3.307, 6.395], [7.547, 12.407, 12.638], [11.796, 10.784, 5.884], [5.387, 4.939, 10.805], [8.253, 9.128, 5.975], [1.635, 8.982, 10.383], [11.159, 13.172, 2.101], [3.57, 3.264, 5.554], [9.629, 10.714, 7.908], [8.528, 13.303, 8.656], [0.338, 1.889, 11.627], [6.885, 7.745, 11.975], [9.5, 6.629, 12.301], [11.344, 8.46, 2.619]]}}, "structure_relaxed_by_dft": {"cubic_cell_side_angstrom": 13.384, "positions_angstrom": {"Ge": [[4.823, 11.858, 9.571], [5.951, 13.28, 7.912], [12.515, 11.344, 11.065], [1.059, 5.313, 9.982], [12.156, 6.976, 6.751], [8.805, 9.084, 2.282], [5.114, 2.22, 7.698], [11.222, 4.917, 3.675], [12.292, 10.96, 3.229], [5.068, 8.609, 9.095], [2.736, 11.576, 12.342], [12.019, 9.043, 0.095], [13.34, 5.53, 4.959], [8.012, 10.722, 3.898], [9.503, 0.935, 6.513], [5.604, 10.645, 3.234], [3.089, 2.22, 1.557], [9.368, 4.065, 11.144], [4.916, 8.618, 4.369], [6.755, 5.237, 8.451], [10.083, 12.109, 13.207], [5.886, 6.194, 6.423], [1.332, 4.555, 12.368], [4.854, 12.821, 2.393], [2.609, 12.347, 1.348], [6.965, 5.035, 4.562], [1.393, 10.784, 2.906], [11.343, 7.555, 10.431], [6.358, 6.143, 0.669], [10.156, 3.274, 6.803], [3.467, 12.579, 5.634], [12.226, 5.798, 8.96], [7.454, 9.793, 0.254], [7.024, 0.423, 1.513], [5.831, 8.629, 6.65], [0.011, 9.181, 7.253], [9.292, 4.951, 5.205], [9.879, 3.691, 1.149], [10.809, 3.756, 9.125], [3.66, 5.335, 2.703], [11.736, 9.757, 9.171], [9.642, 6.938, 6.593], [3.855, 3.213, 9.696], [1.112, 11.951, 8.072], [8.695, 12.957, 3.183], [12.88, 2.325, 9.006], [11.705, 13.233, 6.242], [5.281, 3.553, 3.503]], "S": [[12.99, 7.507, 12.1], [3.192, 9.383, 12.179], [8.096, 1.055, 4.779], [11.002, 2.767, 2.878], [7.24, 3.052, 8.001], [2.213, 10.812, 5.087], [11.098, 13.058, 11.412], [5.339, 9.803, 1.134], [2.535, 7.008, 9.466], [3.676, 5.702, 6.381], [3.839, 0.716, 4.046], [3.33, 10.334, 8.689], [10.168, 9.894, 12.465], [10.69, 2.861, 12.588], [1.655, 8.681, 2.2], [2.578, 0.27, 7.385], [1.199, 12.336, 10.653], [5.566, 11.921, 6.143], [1.864, 3.908, 2.46], [8.661, 6.502, 8.651], [4.085, 6.032, 0.583], [4.315, 12.94, 11.455], [2.049, 3.851, 8.549], [13.271, 10.874, 13.211], [2.809, 2.642, 11.751], [12.377, 0.066, 8.452], [1.282, 0.755, 1.346], [13.145, 1.065, 5.023], [10.74, 5.752, 1.596], [6.329, 10.322, 10.112]], "Sb": [[6.944, 7.252, 3.048], [2.555, 7.325, 4.2], [7.032, 2.811, 11.541], [7.12, 3.49, 0.996], [12.824, 3.146, 6.291], [7.507, 12.33, 12.743], [11.577, 10.623, 5.779], [5.411, 5.105, 10.77], [8.38, 9.372, 6.247], [1.584, 9.025, 10.387], [11.186, 13.104, 2.073], [3.614, 3.3, 5.66], [9.062, 10.406, 8.881], [8.517, 13.294, 8.795], [0.282, 2.162, 11.679], [6.938, 7.712, 11.992], [9.54, 6.58, 12.187], [11.44, 8.487, 2.638]]}}, "run_times": ["melt and quench on a learned NEP in LAMMPS, and an anneal on PET-MAD-S 1.6, 6 runs (96 to 104 atoms): 852 to 1,157 s each on 4 vCPUs (AMD EPYC, Intel Xeon).", "r²SCAN+rVV10 relaxation in VASP, 6 runs (96 to 104 atoms): 612 to 1,161 s each on 16 vCPUs (AMD EPYC, Intel Xeon).", "r²SCAN response to a field in VASP, with no result, 2 runs: 115 to 12,141 s each on 16 vCPUs (AMD EPYC).", "r²SCAN+rVV10 elastic constants in VASP, 6 runs (96 to 104 atoms): 781 to 1,265 s each on 16 vCPUs (AMD EPYC, Intel Xeon).", "HSE06 levels in VASP, 4 runs (96 to 104 atoms): 153 to 249 s each on 16 vCPUs (AMD EPYC).", "r²SCAN optical spectrum in VASP, 4 runs (96 to 104 atoms): 418 to 524 s each on 16 vCPUs (AMD EPYC, Intel Xeon).", "r²SCAN response to a field in VASP, 2 runs (96 to 104 atoms): 7,161 to 8,874 s each on 16 vCPUs (AMD EPYC).", "a step, with no result: 975 s on 16 vCPUs (AMD EPYC)."]}